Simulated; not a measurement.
{"formula": "CaPd4Ga2", "space_group": "P4_2/mnm", "property": "optical response and colour of a metal", "method": {"name": "r²SCAN", "program": "dft", "known_error": "In our tests on 21 metals, its reflectance near 633 nm missed the measured one by 4 percentage points in the median, but by 19 to 28 in copper, TiN and AuAl₂, and in an earlier test by 38 in VN."}, "notes": ["The spectrum is that of independent particles, without local fields or spin–orbit coupling. The free electrons' damping isn't calculated, but taken as 0.1 eV. The transitions between bands are smeared by 0.1 eV, and their lifetimes, which would smooth peaks and dips, are left out.", "A reflectance is a flat surface's at normal incidence, and the colour is that of its mirror reflection in daylight. They and ε are means over polarisations. The film is free-standing and has that mean ε, and the sunlight is AM1.5G. The sphere is far smaller than the wavelength, and a value for a range is a mean over photon energy.", "The lowest plasmon is taken as the first energy at which ε₁ rises through zero with an ε₂ under 2, or under 5 if that zero is sharp. The strongest peak of energy loss can lie far higher. Over 8 eV ε₁ often grazes zero, so the plasmon can be many eV wide, and another zero could have counted. Its energy hasn't been tested against measurement."], "structure": {"cell": {"a": 7.827, "c": 3.923}, "sites": [["Ca", "2a", 0, 0, 0], ["Pd", "8i", 0.1672, 0.579, 0], ["Ga", "4f", 0.2742, 0.2742, 0]], "relaxed_in": "r²SCAN", "starting_structure": "a calculated one from the Alexandria database"}, "values": {"unscreened_plasma_energy_of_free_electrons_eV": 4.69, "least_unscreened_plasma_energy_over_polarisations_eV": 4.22, "polarisation_of_plasmon_and_onset": "along c", "lowest_plasmon_eV": 12.7, "interband_onset_eV": null, "reflectance_percent": {"450 nm": 57, "550 nm": 59, "633 nm": 61, "650 nm": 62}, "permittivity_at_633_nm": {"ε1": -7.6, "ε2": 17}, "interband_ε2": {"0.5 eV": 57, "0.75 eV": 40, "1 eV": 35, "1.25 eV": 25, "1.5 eV": 24, "2 eV": 16, "3 eV": 9.0, "5 eV": 4.4}, "plasmonic_quality_−ε1/ε2_at_633_nm": 0.46, "colour_CIELAB": {"L*": 81, "a*": 1, "b*": 2, "C*": 3}, "sunlight_absorbed_by_an_opaque_piece_percent": 35, "daylight_through_a_10_nm_film_percent": 28, "width_of_hyperbolic_range_eV": 0.0, "absorption_of_a_small_sphere_in_water_um2_per_um3": {"400 to 700 nm": 20, "700 to 1350 nm": 5.1}, "mean_interband_ε2_from_800_to_2500_nm": 34}, "ground_state": {"method": "r²SCAN", "program": "dft", "energy_above_hull_meV_per_atom": 40, "magnetic_order": "none"}, "notes_on_the_results": {"notes": ["The free electrons' plasma energy is 4.69 eV (4.2 across c and 5.5 along c). The plasmon is given for light polarised along c, where the crystal conducts best. That polarisation's ε₁ first rises through zero at 7.07 eV, but with an ε₂ of 2.5 that is too damped to count as a plasmon. With such a loss a zero counts only if its width is under a fifth of its energy, and this one's width is 1.48 eV. The lowest zero that is sharp, or has little loss, is the plasmon at 12.70 eV.", "For light polarised along c, the ε₂ of the transitions between bands is already over 1 at 0.3 eV, the lowest energy that is looked at, so no onset is given. A clear window, in which it stays under 1 just above the plasmon, is looked for only where the plasmon lies under 5 eV.", "At 633 nm, depending on the polarisation, it reflects 59% across c and 65% along c, a contrast of 6 points.", "The absorption of a small sphere of it in water has no strong, clear peak between 0.5 and 5 eV, but rises to 91 μm² per μm³ by 5 eV. The sphere's plasmon needs ε₁ near −3.5 and a small ε₂.", "From 6.61 eV to 7.06 eV, ε₁ is negative for one polarisation and positive for another. But to count as hyperbolic it has to be larger in size than ε₂ in both, and no such range is 0.05 eV wide. Within that stretch it comes nearest at 6.78 eV, where ε is 0.40 + 2.7i across c and −0.43 + 3.0i along c."]}, "run_times": {"this_property": ["r²SCAN single point with independent-particle optics (14 atoms, 252 k-points, 63-point k-mesh for the optics, 234 bands, k·p interpolation between the k-points): 1.9 min on 4 vCPUs (AMD EPYC)."]}}